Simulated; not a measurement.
{"material": "amorphous SiO₂/largely crystalline HfO₂ with an oxide layer of 50% Ce and 50% Te", "family": "dipole layers between amorphous silica and largely crystalline hafnia", "design": {"dopant": "Ce", "codopant": "Te", "share": 50}, "added_cations_1e14_per_cm2": {"Ce": 3.63, "Te": 3.63}, "method": "Learned potentials made this structure. NEP89 quenched the two films, and PET-MAD relaxed them, and then, with every mass set to 25 u, melted the middle of the stack at 5000 K, held it at 3200 K for 4.5 ps, cooled it to 1400 K in 9 ps and then to 100 K, and relaxed it. r²SCAN at 500 eV (PAW, Γ point, dipole correction) then relaxed it for up to 12 steps, towards 0.12 eV/Å. Atoms tagged 0 stayed where the potentials put them, and those tagged 2 moved as one body. The undoped stacks' and crystalline oxides' values were calculated beforehand in the DFT code, with the same PAW files. A threshold shift is the vacuum step of a blank, which is the same stack with a layer of HfO₂, less this stack's.", "check_against_measurements": "This method missed its check: for six elements, differences between mean shifts were 0.32 V off, where 0.25 was allowed and predicting no change gives 0.44. That supports a large change's direction, and not its size. The other quantities are unchecked. No measured shift was compared for Ce. No measured shift was compared for Te.", "limits": "There is no silicon channel, gate metal or fixed charge, and the layer was put at the interface by hand. The potentials have no explicit long-range electrostatics. PET-MAD's energies favour large dipoles more than r²SCAN's do, so it probably exaggerates differences between layers. The slab's free faces can set its gap. The melt's height is fixed by an assumed volume for each oxide, which the added thickness mostly repeats.", "note": "This is one small glass. Its step scatters from glass to glass by 0.6 to 1.2 V, depending on the layer, so only the mean of many is a prediction. A state's shares are as the DFT code divides it among the atoms, and another division would give other shares.", "zero_of_the_shifts": "The blank only adds HfO₂ to HfO₂, which should shift nothing, yet its vacuum step lies 0.26 ± 0.05 V from that of the stack with no layer, for an unknown cause. So the zero of these shifts is unsure by about that much, and those from the blank were mostly more negative than the measured ones.", "threshold_shift_of_all_cells_V": {"mean": -0.607, "standard_error": 0.07, "cells": 121, "mean_from_the_stack_with_no_layer": -0.352}, "r2SCAN": {"vacuum_step_hafnia_less_silica_eV": -1.352, "slab_gap_eV": 1.101, "highest_filled_state_shares": {"O": 0.94, "Si": 0.0, "Hf": 0.05, "Te": 0.0, "Ce": 0.0}, "lowest_empty_state_shares": {"O": 0.03, "Si": 0.0, "Hf": 0.0, "Te": 0.0, "Ce": 0.97}, "threshold_shift_V": -0.509, "largest_force_left_eV_per_angstrom": 0.095, "dopants": {"Ce": {"effective_coordination_number": 5.24, "oxygen_bond_angstrom": 2.259, "share_of_its_oxygens_on_Si": 0.48, "share_of_its_oxygens_on_Hf": 0.38}, "Te": {"effective_coordination_number": 3.3, "oxygen_bond_angstrom": 1.928, "share_of_its_oxygens_on_Si": 0.07, "share_of_its_oxygens_on_Hf": 0.57}}, "Si_O_Si_bridges": 42, "oxygens_on_one_Si": 12, "O_O_bonds": 0}, "structure_from_the_learned_potentials": {"cell_angstrom": [10.5, 10.5, 30.0], "elements": "O O O O Si O Si O O O O O Si O O Si Si Si O Si Si O O O Si O Si O O Si O O O Si O O O O O Si Si O O Si O O O O O Si Si O O O O O O Si Si O Si O O O Si Si O O Si O O Si O Hf Hf O O O O O O O O O O O O Hf O O Hf Hf O O O Hf Hf O O Hf O Hf Hf O Hf Hf Hf Hf O O Hf O Hf O O O O O O O O O O Hf O O O O Hf Hf Hf Hf O O O O Hf O Hf O O Hf O O Te O Ce Te O O O O O O Te O Ce Ce O O Te O O O O O Ce O", "tags": "010011110010000101000110111100010010000011101100100010111111000110101101212112222211122112221222111211121121112222121111211121222112122222212111111111111111111111111111", "positions_angstrom": [[7.958, 3.794, 7.774], [6.063, 8.524, 10.161], [5.118, 6.359, 5.473], [9.864, 5.05, 6.223], [2.946, 9.594, 9.769], [0.846, 2.831, 9.872], [4.464, 3.912, 10.468], [6.305, 6.847, 12.26], [9.252, 0.925, 7.925], [0.346, 1.408, 5.792], [4.439, 2.638, 11.484], [6.62, 9.999, 7.787], [1.799, 3.466, 8.736], [5.679, 4.941, 7.562], [5.818, 0.955, 5.614], [9.121, 10.248, 14.229], [1.825, 1.175, 6.469], [7.028, 7.702, 11.137], [1.164, 7.209, 6.68], [4.845, 2.131, 6.165], [5.746, 4.946, 5.93], [5.991, 3.801, 9.812], [6.039, 0.628, 12.231], [1.703, 10.051, 6.475], [0.94, 1.377, 10.617], [7.751, 8.958, 11.958], [0.219, 6.363, 12.143], [4.15, 1.619, 13.895], [5.318, 7.782, 7.803], [0.31, 5.913, 7.254], [3.46, 8.271, 6.128], [10.369, 3.377, 14.182], [8.858, 8.914, 8.954], [5.643, 9.071, 8.736], [3.245, 8.565, 10.989], [2.117, 8.838, 8.554], [7.311, 4.863, 5.465], [4.976, 3.59, 5.413], [1.847, 2.175, 7.757], [2.095, 8.552, 6.955], [9.373, 7.431, 9.561], [10.475, 9.394, 13.969], [7.804, 0.497, 10.277], [9.296, 1.217, 6.295], [9.437, 6.65, 13.111], [3.281, 3.74, 9.348], [4.357, 10.012, 9.054], [9.771, 6.56, 8.28], [2.454, 4.038, 20.909], [6.4, 3.652, 8.246], [5.002, 7.804, 6.203], [8.697, 2.614, 5.719], [2.338, 3.475, 13.347], [8.28, 0.032, 5.746], [10.31, 0.309, 10.188], [0.342, 4.703, 11.955], [4.169, 5.306, 11.246], [9.02, 0.027, 9.264], [7.515, 0.085, 11.831], [0.012, 7.201, 10.713], [6.719, 10.214, 6.15], [3.318, 1.574, 5.892], [5.481, 2.404, 7.675], [0.676, 1.925, 12.123], [0.798, 3.403, 12.838], [8.514, 4.124, 6.277], [2.288, 0.491, 10.335], [6.064, 8.851, 5.525], [5.215, 1.954, 12.721], [6.276, 7.408, 16.785], [1.253, 4.799, 7.987], [2.883, 2.443, 14.51], [6.347, 2.463, 22.763], [8.863, 9.397, 20.514], [7.812, 2.461, 24.156], [7.365, 5.151, 14.594], [9.988, 5.931, 19.004], [1.094, 5.964, 22.766], [1.094, 9.468, 22.763], [1.097, 2.467, 22.773], [9.07, 9.477, 22.565], [3.858, 7.717, 24.522], [10.251, 4.408, 16.785], [7.841, 4.082, 20.64], [1.907, 6.364, 20.059], [6.664, 4.209, 24.585], [3.821, 9.478, 22.567], [0.987, 0.449, 19.21], [7.74, 0.685, 19.993], [3.856, 4.215, 24.533], [5.234, 7.712, 23.056], [7.817, 5.96, 24.155], [7.571, 7.907, 20.212], [1.419, 7.716, 24.575], [9.072, 2.464, 22.574], [5.228, 0.714, 23.055], [3.87, 4.792, 17.054], [5.045, 4.249, 20.943], [10.199, 0.694, 20.892], [10.478, 0.716, 23.058], [1.166, 0.483, 17.245], [6.011, 7.504, 18.793], [3.956, 9.662, 20.359], [6.67, 7.711, 24.581], [3.756, 5.762, 20.504], [9.06, 2.605, 20.365], [7.817, 9.465, 24.152], [3.945, 2.598, 20.389], [5.229, 7.932, 14.22], [1.607, 5.91, 17.639], [2.566, 5.964, 24.152], [6.344, 9.463, 22.766], [2.565, 2.465, 24.16], [9.104, 4.215, 24.529], [2.714, 0.983, 20.008], [1.412, 0.714, 24.584], [0.276, 2.507, 18.976], [10.039, 9.407, 18.916], [2.137, 9.093, 19.475], [5.747, 4.31, 16.852], [9.104, 0.713, 24.53], [9.082, 6.633, 16.163], [4.452, 6.23, 18.623], [8.622, 5.91, 20.446], [6.661, 0.714, 24.581], [0.746, 8.134, 16.789], [3.854, 0.716, 24.529], [1.416, 4.218, 24.587], [10.482, 7.716, 23.053], [1.204, 9.86, 15.492], [0.764, 7.634, 18.966], [10.48, 4.213, 23.061], [10.151, 7.761, 20.896], [9.071, 5.966, 22.569], [9.108, 7.718, 24.522], [3.824, 5.961, 22.569], [2.565, 9.468, 24.15], [3.821, 2.468, 22.574], [5.229, 4.21, 23.06], [2.828, 8.932, 14.911], [6.345, 5.959, 22.77], [1.18, 4.459, 19.37], [4.979, 0.772, 21.019], [3.088, 3.807, 18.64], [8.046, 3.564, 13.774], [10.295, 4.217, 20.915], [3.762, 7.06, 12.38], [0.473, 6.248, 16.049], [6.234, 3.011, 13.408], [8.031, 6.825, 10.24], [5.271, 9.432, 18.881], [8.149, 2.59, 18.307], [1.693, 6.761, 12.731], [7.889, 9.344, 14.742], [6.803, 1.182, 18.361], [9.643, 0.593, 15.518], [7.705, 4.837, 17.024], [7.641, 7.327, 14.24], [8.16, 2.871, 15.524], [3.109, 3.391, 15.803], [4.395, 8.163, 15.892], [1.758, 1.327, 14.898], [8.569, 0.66, 12.959], [3.654, 6.417, 15.806], [4.735, 7.669, 20.831], [7.265, 5.857, 18.859], [10.479, 2.39, 16.296], [5.369, 2.216, 18.869]]}, "structure_after_r2SCAN": {"cell_angstrom": [10.5, 10.5, 30.0], "elements": "O O O O Si O Si O O O O O Si O O Si Si Si O Si Si O O O Si O Si O O Si O O O Si O O O O O Si Si O O Si O O O O O Si Si O O O O O O Si Si O Si O O O Si Si O O Si O O Si O Hf Hf O O O O O O O O O O O O Hf O O Hf Hf O O O Hf Hf O O Hf O Hf Hf O Hf Hf Hf Hf O O Hf O Hf O O O O O O O O O O Hf O O O O Hf Hf Hf Hf O O O O Hf O Hf O O Hf O O Te O Ce Te O O O O O O Te O Ce Ce O O Te O O O O O Ce O", "tags": "010011110010000101000110111100010010000011101100100010111111000110101101212112222211122112221222111211121121112222121111211121222112122222212111111111111111111111111111", "positions_angstrom": [[7.958, 3.794, 7.774], [6.063, 8.525, 10.159], [5.118, 6.359, 5.473], [9.864, 5.05, 6.223], [2.946, 9.594, 9.766], [0.841, 2.823, 9.857], [4.465, 3.899, 10.443], [6.293, 6.834, 12.236], [9.252, 0.925, 7.925], [0.346, 1.408, 5.792], [4.435, 2.591, 11.408], [6.62, 9.999, 7.787], [1.799, 3.466, 8.736], [5.679, 4.941, 7.562], [5.818, 0.955, 5.614], [9.079, 10.311, 14.16], [1.825, 1.175, 6.469], [7.026, 7.693, 11.124], [1.164, 7.209, 6.68], [4.845, 2.131, 6.165], [5.746, 4.946, 5.93], [5.998, 3.812, 9.808], [6.002, 0.576, 12.186], [1.703, 10.051, 6.475], [0.926, 1.364, 10.599], [7.748, 8.951, 11.949], [0.195, 6.394, 12.103], [4.148, 1.65, 13.835], [5.318, 7.782, 7.803], [0.31, 5.913, 7.254], [3.46, 8.271, 6.128], [10.381, 3.475, 14.077], [8.858, 8.914, 8.954], [5.643, 9.071, 8.736], [3.237, 8.552, 10.975], [2.117, 8.838, 8.554], [7.311, 4.863, 5.465], [4.976, 3.59, 5.413], [1.847, 2.175, 7.757], [2.095, 8.552, 6.955], [9.364, 7.439, 9.548], [10.415, 9.444, 13.861], [7.787, 0.492, 10.246], [9.296, 1.217, 6.295], [9.429, 6.664, 13.085], [3.28, 3.76, 9.329], [4.357, 10.012, 9.054], [9.771, 6.56, 8.28], [2.533, 4.164, 20.653], [6.4, 3.652, 8.246], [5.002, 7.804, 6.203], [8.697, 2.614, 5.719], [2.342, 3.506, 13.164], [8.28, 0.032, 5.746], [10.306, 0.29, 10.173], [0.317, 4.746, 11.837], [4.185, 5.276, 11.25], [9.016, 0.022, 9.252], [7.491, 0.077, 11.792], [0.002, 7.257, 10.697], [6.719, 10.214, 6.15], [3.318, 1.574, 5.892], [5.481, 2.404, 7.675], [0.613, 1.939, 12.084], [0.781, 3.447, 12.718], [8.514, 4.124, 6.277], [2.28, 0.485, 10.336], [6.064, 8.851, 5.525], [5.213, 1.926, 12.647], [6.336, 7.44, 16.524], [1.253, 4.799, 7.987], [2.852, 2.486, 14.352], [6.413, 2.591, 22.511], [8.914, 9.524, 20.271], [7.878, 2.588, 23.904], [7.296, 5.198, 14.467], [10.04, 6.065, 18.761], [1.16, 6.091, 22.514], [1.16, 9.596, 22.511], [1.163, 2.594, 22.521], [9.136, 9.604, 22.313], [3.924, 7.845, 24.27], [10.27, 4.512, 16.636], [7.922, 4.203, 20.377], [1.964, 6.469, 19.807], [6.73, 4.337, 24.333], [3.887, 9.605, 22.314], [1.067, 0.554, 19.013], [7.799, 0.788, 19.712], [3.922, 4.343, 24.281], [5.3, 7.839, 22.804], [7.882, 6.088, 23.903], [7.637, 8.036, 19.936], [1.485, 7.844, 24.323], [9.138, 2.592, 22.322], [5.294, 0.841, 22.803], [3.852, 4.887, 16.821], [5.109, 4.379, 20.68], [10.253, 0.816, 20.655], [10.544, 0.844, 22.806], [1.219, 0.584, 17.058], [6.055, 7.613, 18.544], [4.039, 9.794, 20.105], [6.735, 7.839, 24.329], [3.814, 5.891, 20.265], [9.132, 2.724, 20.127], [7.882, 9.593, 23.9], [4.028, 2.715, 20.131], [5.241, 8.158, 14.062], [1.697, 5.957, 17.367], [2.632, 6.091, 23.9], [6.41, 9.59, 22.514], [2.631, 2.592, 23.908], [9.17, 4.343, 24.277], [2.802, 1.092, 19.781], [1.478, 0.841, 24.332], [0.33, 2.607, 18.734], [10.11, 9.529, 18.693], [2.207, 9.209, 19.242], [5.721, 4.369, 16.66], [9.169, 0.841, 24.278], [9.07, 6.698, 16.024], [4.47, 6.349, 18.35], [8.685, 6.04, 20.207], [6.727, 0.841, 24.329], [0.74, 8.175, 16.591], [3.92, 0.844, 24.277], [1.482, 4.345, 24.335], [10.547, 7.844, 22.801], [1.183, 9.93, 15.345], [0.82, 7.758, 18.759], [10.546, 4.341, 22.809], [10.211, 7.887, 20.653], [9.137, 6.094, 22.317], [9.174, 7.845, 24.27], [3.89, 6.089, 22.317], [2.631, 9.596, 23.898], [3.887, 2.596, 22.322], [5.294, 4.338, 22.808], [2.812, 9.007, 14.751], [6.411, 6.087, 22.518], [1.246, 4.566, 19.133], [5.07, 0.892, 20.762], [3.126, 3.858, 18.39], [8.015, 3.658, 13.631], [10.368, 4.333, 20.666], [3.762, 7.044, 12.373], [0.45, 6.292, 15.856], [6.265, 2.982, 13.289], [8.027, 6.817, 10.227], [5.337, 9.547, 18.61], [8.217, 2.69, 18.05], [1.673, 6.774, 12.694], [7.84, 9.438, 14.696], [6.872, 1.284, 18.086], [9.629, 0.634, 15.452], [7.693, 4.886, 16.865], [7.586, 7.41, 14.224], [8.17, 2.937, 15.358], [3.042, 3.458, 15.629], [4.354, 8.222, 15.698], [1.71, 1.383, 14.709], [8.532, 0.717, 12.893], [3.716, 6.456, 15.433], [4.818, 7.79, 20.563], [7.277, 5.96, 18.659], [10.48, 2.467, 16.146], [5.464, 2.32, 18.617]]}, "run_times": ["melt and quench of 2 cells with the learned potential PET-MAD, 64 runs (168 atoms): 3,313 to 7,117 s each on 4 vCPUs (AMD EPYC).", "r²SCAN relaxation, 127 runs (168 atoms): 425 to 18,325 s each on 16 vCPUs (AMD EPYC, Intel Xeon).", "HSE06 single point, 4 runs (168 atoms): 764 to 3,109 s each on 16 vCPUs (AMD EPYC, Intel Xeon)."]}